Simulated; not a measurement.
{"formula": "MoNi2Pd5", "space_group": "Pbam", "property": "relaxed structure and formation energy", "method": {"name": "r²SCAN", "program": "dft", "known_error": "On alloys and other crystals with few anions or none in our tests, it missed measured formation enthalpies by 0.05 eV per atom and volumes by 1.5% on average. Its competing phases and elements may have used any of our builds. Put on one zero, their energies agreed within 0.13 meV per atom in nine of ten, but about one magnetic run in fifty ended in another state."}, "notes": ["A learned potential took the relaxation's first steps, and DFT finished it. No distortion of lower symmetry was looked for, except any that an order of spins or orbitals brings, so the crystal may be unstable against one.", "The hull is built from a list of measured and predicted phases of these elements, in the same method. Most of those were relaxed by a learned potential and then loosely by DFT, which in a few left the potential's cell as it was.", "In our tests the cohesive energies of 22 transition metals missed by 0.4 eV per atom on average, and a compound carries its elements' errors in proportion.", "The states at the Fermi level are averaged over about 0.1 eV.", "A label such as Pd1 counts that element's sites, in the structure's order.", "The formation energy is relative to bcc Mo, ferromagnetic fcc Ni and fcc Pd (ferromagnetic in r²SCAN, unlike the real metal; the moments lower that metal by about 10 meV per Pd atom).", "Our list of phases has no other structure of this formula, so none was compared."], "values": {"formation_energy_eV_per_atom": -0.003, "energy_above_hull_meV_per_atom": 72, "cohesive_energy_eV_per_atom": 4.43, "band_gap_eV": 0.0, "states_at_fermi_level_per_eV_per_atom": 0.76, "unenhanced_sommerfeld_coefficient_mJ_per_K2_per_mol_of_atoms": 1.78, "density_g_per_cm3": 11.16, "volume_Å3_per_atom": 13.86, "magnetic_order": "none", "dimensions_of_bonding": 3, "is_polar": false, "nearest_neighbours_Å": {"Ni–Pd": 2.6, "Mo–Ni": 2.63, "Mo–Pd": 2.65}, "neighbours": {"Mo": "4 Ni at 2.63 Å and 8 Pd (2 at 2.65, 4 at 2.67 and 2 at 2.71 Å) [cuboctahedron]", "Ni": "10 Pd at 2.60 to 2.81 Å and 2 Mo at 2.63 Å [cuboctahedron]", "Pd1": "4 Ni at 2.68 Å, 6 Pd (4 at 2.69 and 2 at 2.76 Å) and 2 Mo at 2.71 Å [cuboctahedron]", "Pd2": "1 Mo at 2.65 Å, 4 Ni (2 at 2.66 and 2 at 2.80 Å) and 7 Pd at 2.69 to 2.76 Å [cuboctahedron]", "Pd3": "4 Ni at 2.60 to 2.81 Å, 2 Mo at 2.67 Å and 6 Pd (4 at 2.69 and 2 at 2.73 Å) [cuboctahedron]"}, "shortest_distances_of_other_pairs_Å": {"Ni–Ni": 3.67, "Mo–Mo": 3.79}, "lowest_mixture_of_other_formulas": [{"formula": "MoPd8", "space_group": "I4/mmm", "share_of_atoms": 0.703, "formation_energy_eV_per_atom": -0.092, "structure_is_from": "Alexandria"}, {"formula": "MoNi3", "space_group": "Pmmn", "share_of_atoms": 0.188, "formation_energy_eV_per_atom": -0.054, "structure_is_from": "the Materials Project"}, {"formula": "Ni", "share_of_atoms": 0.109}], "energy_above_that_mixture_meV_per_atom": 72}, "structure": {"cell": {"a": 5.419, "b": 10.813, "c": 3.785}, "sites": [["Mo", "2a", 0, 0, 0], ["Ni", "4h", 0.2419, 0.1184, 0.5], ["Pd", "2c", 0, 0.5, 0], ["Pd", "4g", 0.0071, 0.2446, 0], ["Pd", "4h", 0.2464, 0.878, 0.5]], "relaxed_in": "r²SCAN", "before_relaxation": {"source": "a calculated one from the Alexandria database", "space_group": "Pbam", "cell": {"a": 5.474, "b": 10.928, "c": 3.837}, "sites": [["Mo", "2a", 0, 0, 0], ["Ni", "4h", 0.2428, 0.1188, 0.5], ["Pd", "2c", 0, 0.5, 0], ["Pd", "4g", 0.0084, 0.2441, 0], ["Pd", "4h", 0.246, 0.878, 0.5]]}}, "notes_on_the_results": {"notes": ["No lower state came from starting with parallel or opposed spins."]}, "run_times": {"relaxation_and_ground_state": ["The learned potential PET-OMat, first guess at the structure, which DFT may not use (16 atoms): 10 s on 4 vCPUs (AMD EPYC).", "r²SCAN single point, 5 runs (16 atoms): from 26 s (168 k-points, light settings) to 64 s (48 k-points, spin-polarised) on 4 vCPUs (Intel Xeon), summing to 2.9 min.", "r²SCAN single point, 18 runs: from 13 s (16 atoms, 140 k-points, spin-polarised, light settings) to 81 s (32 atoms, 96 k-points, spin-polarised, light settings) on 16 vCPUs, summing to 8.7 min.", "r²SCAN relaxation (16 atoms, 180 k-points, 6 steps): 24 s on 16 vCPUs (Intel Xeon).", "r²SCAN single point with band energies (16 atoms, 216 k-points, bands at 202 k-points): 41 s on 16 vCPUs (Intel Xeon).", "Together these used 2.8 vCPU-hours."]}}